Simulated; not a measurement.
{"material": "amorphous Ta₇₈Hf₁₇Si₅ oxide", "nominal_atomic_percent": {"Hf": 5.01, "O": 70.5, "Si": 1.47, "Ta": 23.01}, "how_its_cells_were_made": "The learned potential PET-MAD-S 1.6 cooled 6 melts of about 100 atoms (starting temperature 4100 to 4500 K) at 91 to 99 K/ps, with its pressure corrected to DFT's, to 45% of their starting temperature, and then to 300 K in a few ps. VASP, in r²SCAN+rVV10 without spin, then relaxed each glass's atoms and volume at 0 K. Springs kept the hot anions from pairing. So fast a quench leaves more disorder than a real glass has, and the composition may really crystallise or unmix.", "cell": "Number 5 of 6. One cell's values scatter about the glass's.", "atoms_in_the_cell": {"Hf": 5, "O": 72, "Si": 1, "Ta": 24}, "structure": {"method": "A learned potential's quench, last relaxed in r²SCAN+rVV10 by our DFT code.", "cubic_cell_side_angstrom": 11.129, "positions_angstrom": {"Hf": [[0.18, 0.65, 6.13], [1.65, 6.93, 5.59], [10.44, 3.36, 0.9], [3.57, 6.28, 2.53], [0.95, 3.94, 6.89]], "O": [[1.29, 5.86, 7.36], [7.83, 7.45, 7.35], [5.66, 2.57, 8.37], [0.25, 10.18, 7.51], [9.06, 3.8, 4.41], [2.65, 8.31, 6.56], [2.52, 3.38, 7.83], [4.99, 0.62, 3.62], [1.24, 3.05, 0.13], [1.74, 7.62, 9.24], [3.92, 5.76, 8.31], [9.06, 4.84, 1.85], [8.18, 0.92, 3.43], [2.99, 10.66, 1.28], [8.25, 1.25, 8.36], [5.28, 7.28, 2.36], [2.11, 5.28, 10.0], [9.36, 1.4, 5.91], [2.71, 1.95, 3.15], [11.0, 2.24, 7.71], [4.51, 9.67, 5.12], [10.86, 7.67, 10.67], [6.76, 10.84, 5.49], [1.6, 4.82, 5.05], [4.68, 0.39, 7.03], [2.71, 7.17, 3.96], [2.12, 0.11, 5.96], [3.99, 2.62, 1.01], [6.67, 7.97, 4.97], [4.05, 3.1, 5.9], [9.51, 9.79, 9.36], [7.05, 8.86, 10.28], [0.91, 2.44, 5.35], [5.52, 6.85, 9.83], [7.84, 7.7, 1.26], [8.57, 2.55, 1.6], [3.77, 8.57, 10.68], [0.18, 8.03, 5.0], [3.94, 5.7, 0.41], [6.12, 0.47, 9.43], [4.46, 4.95, 3.8], [10.95, 6.01, 2.94], [1.08, 10.15, 10.24], [9.56, 5.89, 5.78], [10.46, 7.33, 8.19], [2.42, 4.49, 2.17], [8.11, 0.23, 0.1], [0.2, 8.63, 2.33], [8.41, 6.16, 9.58], [10.58, 4.71, 8.42], [8.95, 7.62, 3.65], [9.51, 3.0, 10.24], [5.46, 0.69, 0.86], [11.03, 10.87, 4.39], [11.01, 5.32, 0.12], [3.25, 10.0, 8.52], [7.08, 10.14, 7.77], [9.15, 9.44, 5.57], [6.67, 2.31, 5.92], [8.32, 4.18, 7.61], [0.08, 3.24, 2.81], [3.57, 0.92, 10.16], [9.23, 9.98, 2.43], [7.33, 5.73, 3.38], [6.58, 3.21, 3.45], [5.69, 4.88, 6.57], [4.12, 3.58, 9.88], [6.42, 9.65, 3.1], [6.67, 5.44, 0.72], [2.04, 7.05, 1.18], [10.65, 1.2, 1.18], [6.51, 3.01, 0.25]], "Si": [[5.67, 10.45, 4.3]], "Ta": [[4.31, 3.98, 7.85], [6.95, 7.8, 2.94], [6.34, 0.91, 7.38], [0.46, 6.11, 9.47], [3.59, 6.78, 9.98], [5.41, 3.93, 5.01], [0.26, 7.06, 1.34], [10.33, 9.22, 3.88], [2.95, 10.28, 10.39], [2.8, 3.96, 0.29], [9.26, 5.68, 3.78], [3.32, 10.05, 6.6], [7.55, 8.98, 6.22], [0.08, 9.09, 8.99], [7.29, 3.99, 1.79], [7.15, 6.89, 10.73], [8.2, 2.19, 4.74], [7.73, 10.4, 9.68], [9.33, 2.79, 8.46], [9.04, 0.56, 1.69], [5.25, 1.97, 10.45], [9.03, 6.02, 7.61], [3.99, 0.9, 2.03], [1.61, 3.33, 3.73]]}}, "density": {"method": "The volume that VASP's r²SCAN+rVV10 gave after the learned potential's quench.", "known_error": "It was 4% from the measured density (root mean square) in 45 oxide glasses and dense films.", "g_per_cm3": 7.73}, "thermal_conductivity": {"method": "Calculated by the harmonic theory of Allen and Feldman, in r²SCAN+rVV10 without spin, by our plane-wave PAW DFT code. That relaxed the cell's atoms again at its volume, to 0.003 eV/Å, and found its force constants by perturbation theory, at 500 eV and Γ. They were interpolated to 4×4×4 wavevectors, with the long-ranged forces of the Born charges. A mode's diffusivity sums its couplings to the others by the heat flux, and we gave that sum's delta function a Gaussian's standard deviation of 1.1 meV, which is four spacings of the lower half of the modes. The modes have Bose–Einstein statistics, and the structure is frozen at every temperature. Anharmonicity, the long free paths of sound waves, any electrons' heat and a film's interfaces are left out.", "known_error": "It usually reads low, and it failed its check on films. For about 55 bulk oxide glasses at room temperature, it gave a median 0.8 of the measured value, and 0.65 to 1.1 for eight in ten. About a quarter of those were measured as diffusivities, which we multiplied by our own heat capacities. For 19 oxide and nitride films the median was 0.8 too, but that range was 0.5 to 1.6, and it predicted the changes between one laboratory's films no better than assuming none. In–Zn and In–Ga–Zn oxides read 0.45 to 0.75, and no oxide of Hf or Zr could be checked. Other temperatures are nearly unchecked, and the cold values can be much lower still, as Si₃N₄'s was at 100 K.", "at_300_k_w_per_m_k": 0.682, "along_x_y_and_z_at_300_k_w_per_m_k": [0.619, 0.699, 0.728], "by_temperature_w_per_m_k": {"100 K": 0.353, "150 K": 0.475, "200 K": 0.565, "250 K": 0.632, "300 K": 0.682, "400 K": 0.75, "500 K": 0.791, "600 K": 0.816}}, "dielectric_response": {"method": "Perturbation theory in r²SCAN+rVV10 by our DFT code, on a shifted 2×2×2 mesh, with the ions' part from the harmonic modes at Γ. One soft mode can dominate that part in a cell.", "known_error": "These weren't themselves checked against measurements. In 356 oxide cells both constants were a median 2% above those of a method in VASP, whose static constant erred by about 25% against measured oxides. That one was 1.6 to 1.8 times too high for five of nine films with much La or Zr, and only 0.4 to 0.6 of the four highest measured constants, those of Nb₂O₅, SrTa₂O₆, LaLuO₃ and a bismuth borate.", "electronic_dielectric_constant": 4.27, "static_dielectric_constant": 16.7, "mean_born_charges_e": {"Hf": 5.42, "O": -2.44, "Si": 3.98, "Ta": 6.02}}, "run_times": ["r²SCAN+rVV10 relaxation, perturbation theory with a field and Allen–Feldman sums in our DFT code (102 atoms): 765 s on 16 vCPUs (AMD EPYC)."]}